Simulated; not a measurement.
{"material": "amorphous SiO₂/largely crystalline HfO₂ with an oxide layer of 50% Ce and 50% Gd", "family": "dipole layers between amorphous silica and largely crystalline hafnia", "design": {"dopant": "Ce", "codopant": "Gd", "share": 50}, "added_cations_1e14_per_cm2": {"Ce": 3.63, "Gd": 3.63}, "method": "Learned potentials made this structure. NEP89 quenched the two films, and PET-MAD relaxed them, and then, with every mass set to 25 u, melted the middle of the stack at 5000 K, held it at 3200 K for 4.5 ps, cooled it to 1400 K in 9 ps and then to 100 K, and relaxed it. r²SCAN in VASP at 420 eV (PAW, Γ point, dipole correction) then relaxed it for up to 12 steps, towards 0.12 eV/Å. Atoms tagged 0 stayed where the potentials put them, and those tagged 2 moved as one body. A threshold shift is the vacuum step of a blank, which is the same stack with a layer of HfO₂, less this stack's. The learned potential is poor for open 4f shells, so it melted Y in place of Gd, and only the DFT relaxation tells the two apart. There Gd is trivalent, with its 4f electrons held in the core, so their levels are left out of the gap. Our DFT code has no PAW file of Eu, Gd or Yb with 4f in the core, so VASP calculated these cells. The undoped ones are our DFT code's.", "check_against_measurements": "This method missed its check: for six elements, differences between mean shifts were 0.32 V off, where 0.25 was allowed and predicting no change gives 0.44. That supports a large change's direction, and not its size. The other quantities are unchecked. No measured shift was compared for Ce. Measured with Gd alone, in other stacks: about −0.35 V from a cap of unknown dose, though +0.11 V without the gate's silicon overlayer (Caraveo-Frescas et al., Applied Physics Letters, 2012).", "limits": "There is no silicon channel, gate metal or fixed charge, and the layer was put at the interface by hand. The potentials have no explicit long-range electrostatics. PET-MAD's energies favour large dipoles more than r²SCAN's do, so it probably exaggerates differences between layers. The slab's free faces can set its gap. The melt's height is fixed by an assumed volume for each oxide, which the added thickness mostly repeats.", "note": "This is one small glass. Its step scatters from glass to glass by 0.6 to 1.2 V, depending on the layer, so only the mean of many is a prediction. A state's shares are of its weight inside VASP's PAW spheres, and another division would give other shares.", "zero_of_the_shifts": "The blank only adds HfO₂ to HfO₂, which should shift nothing, yet its vacuum step lies 0.26 ± 0.05 V from that of the stack with no layer, for an unknown cause. So the zero of these shifts is unsure by about that much, and those from the blank were mostly more negative than the measured ones.", "threshold_shift_of_all_cells_V": {"mean": -0.372, "standard_error": 0.061, "cells": 125, "mean_from_the_stack_with_no_layer": -0.116}, "r2SCAN": {"vacuum_step_hafnia_less_silica_eV": -1.405, "slab_gap_eV": 1.121, "highest_filled_state_shares": {"Si": 0.0, "O": 0.92, "Hf": 0.04, "Gd": 0.0, "Ce": 0.03}, "lowest_empty_state_shares": {"Si": 0.0, "O": 0.02, "Hf": 0.0, "Gd": 0.0, "Ce": 0.98}, "threshold_shift_V": -0.436, "largest_force_left_eV_per_angstrom": 0.078, "dopants": {"Ce": {"effective_coordination_number": 4.43, "oxygen_bond_angstrom": 2.198, "share_of_its_oxygens_on_Si": 0.47, "share_of_its_oxygens_on_Hf": 0.41}, "Gd": {"effective_coordination_number": 5.77, "oxygen_bond_angstrom": 2.295, "share_of_its_oxygens_on_Si": 0.43, "share_of_its_oxygens_on_Hf": 0.61}}, "Si_O_Si_bridges": 42, "oxygens_on_one_Si": 13, "O_O_bonds": 0}, "structure_from_the_learned_potentials": {"cell_angstrom": [10.5, 10.5, 30.0], "elements": "Si O O O O Si Si O O O Si O Si O O Si Si O Si Si O O O O O O O Si O O Si O O O O O O O Si O Si Si O O Si O Si O O O O Si O O O O Si O O O Si O O Si O O Si O O Si Si Si O O O O Hf O O Hf Hf O O O O O Hf O O O O O Hf O O O Hf O O O O O O Hf O O Hf Hf Hf O O O O O Hf O O Hf Hf Hf O O Hf O O Hf O O O O Hf Hf O O Hf O Hf O Hf Hf O Hf Hf O O O O O O O O O O Gd Ce Gd Gd Ce Ce O O Gd O Ce O O", "tags": "1111101001001000110101010100110100111100100110101001001000011110010110111121112112111211121211222122111121221212211111122222212121221122221222221111111111111111111111", "positions_angstrom": [[8.176, 2.77, 16.081], [7.965, 7.584, 13.074], [5.295, 8.785, 10.117], [8.667, 9.964, 12.771], [8.348, 4.596, 13.145], [1.683, 9.349, 6.173], [9.227, 6.802, 9.893], [3.358, 4.165, 8.769], [4.925, 0.256, 5.93], [8.933, 8.08, 10.84], [9.61, 0.079, 6.357], [5.833, 0.377, 8.397], [4.911, 6.174, 14.893], [0.012, 7.313, 9.049], [5.95, 8.423, 5.601], [5.747, 9.278, 8.667], [8.479, 1.731, 10.229], [2.773, 3.622, 12.118], [7.364, 8.308, 6.445], [7.273, 0.122, 12.366], [2.105, 6.207, 8.016], [0.156, 3.731, 12.14], [8.967, 1.576, 6.179], [7.018, 3.368, 15.105], [4.511, 8.769, 7.722], [6.121, 9.473, 12.701], [7.072, 8.589, 8.028], [4.584, 9.181, 6.128], [9.932, 1.163, 10.703], [4.463, 1.827, 12.69], [1.116, 0.447, 8.478], [3.874, 9.569, 16.953], [8.209, 4.13, 6.869], [3.106, 8.949, 5.45], [10.263, 7.594, 13.445], [1.491, 5.712, 13.22], [7.359, 0.684, 10.814], [2.715, 9.93, 14.66], [8.014, 2.541, 7.101], [8.266, 6.064, 8.77], [9.325, 8.489, 12.429], [0.682, 6.831, 7.645], [0.907, 7.991, 6.566], [0.395, 9.405, 12.102], [6.424, 7.835, 12.875], [1.533, 2.036, 8.463], [0.712, 0.25, 11.27], [8.243, 2.182, 8.673], [1.608, 5.266, 10.519], [2.145, 10.183, 7.485], [6.48, 2.259, 6.694], [3.158, 2.08, 11.764], [10.131, 0.107, 7.915], [10.202, 5.732, 6.989], [6.984, 1.367, 13.336], [7.892, 6.78, 6.276], [8.597, 5.654, 7.22], [3.987, 2.076, 7.503], [8.492, 9.428, 6.038], [9.424, 5.573, 10.914], [1.53, 4.638, 12.038], [3.886, 6.447, 9.893], [8.216, 3.129, 11.081], [5.31, 1.259, 7.134], [0.48, 10.253, 5.479], [3.522, 1.992, 10.164], [3.064, 2.584, 8.701], [1.392, 10.268, 9.89], [5.743, 6.909, 11.733], [2.675, 5.5, 9.336], [4.472, 7.576, 10.894], [9.166, 4.269, 11.801], [3.778, 0.107, 20.844], [7.086, 2.585, 20.493], [1.951, 9.247, 22.736], [1.96, 2.793, 18.553], [6.945, 0.543, 17.402], [5.411, 0.529, 18.847], [8.949, 9.247, 22.735], [3.892, 9.417, 19.084], [1.863, 6.894, 20.382], [3.701, 8.921, 24.549], [3.648, 5.426, 20.772], [0.253, 5.375, 20.952], [10.416, 0.094, 20.857], [1.946, 1.274, 22.535], [2.286, 6.442, 16.899], [5.928, 5.84, 18.856], [5.131, 3.258, 18.865], [5.45, 3.995, 22.735], [7.424, 10.47, 20.993], [8.951, 3.999, 22.738], [5.585, 7.019, 20.468], [3.426, 6.727, 15.185], [3.7, 1.228, 24.489], [0.199, 6.48, 24.5], [3.702, 10.36, 23.018], [0.003, 7.873, 20.453], [7.2, 6.479, 24.494], [1.951, 3.999, 22.733], [7.492, 7.793, 20.85], [8.534, 0.283, 18.807], [5.603, 7.53, 14.258], [5.145, 1.654, 20.451], [0.203, 3.669, 24.548], [6.642, 9.398, 16.396], [5.45, 7.774, 24.125], [0.199, 10.362, 23.019], [6.978, 4.184, 19.242], [7.199, 3.669, 24.55], [2.359, 7.956, 18.377], [0.199, 8.922, 24.548], [8.948, 1.275, 22.538], [3.379, 2.613, 20.619], [3.307, 4.16, 19.184], [1.708, 5.547, 18.852], [3.552, 4.766, 17.23], [8.808, 1.531, 20.499], [9.057, 6.309, 20.395], [8.949, 7.775, 24.126], [8.951, 6.526, 22.541], [3.701, 6.479, 24.497], [5.449, 2.523, 24.124], [5.448, 1.274, 22.538], [0.2, 1.229, 24.491], [1.687, 1.454, 20.152], [7.198, 8.92, 24.549], [0.827, 5.271, 16.348], [5.448, 6.522, 22.541], [2.058, 0.081, 18.798], [8.95, 2.524, 24.124], [1.949, 7.776, 24.129], [10.377, 2.536, 19.879], [7.234, 5.274, 20.952], [0.2, 5.114, 23.026], [5.451, 9.245, 22.733], [3.701, 5.112, 23.024], [7.201, 1.228, 24.496], [8.839, 9.17, 20.154], [7.201, 5.111, 23.023], [1.949, 6.526, 22.544], [1.95, 2.524, 24.121], [7.201, 10.362, 23.022], [3.7, 3.67, 24.549], [8.809, 4.968, 18.851], [4.927, 4.724, 14.14], [3.397, 8.093, 11.948], [9.53, 3.596, 16.097], [7.327, 2.95, 17.545], [5.38, 1.357, 16.148], [3.69, 7.95, 20.571], [8.559, 6.584, 15.968], [5.789, 5.856, 16.219], [0.152, 3.994, 18.035], [7.058, 7.377, 17.28], [5.23, 3.586, 16.475], [1.754, 9.657, 16.735], [9.886, 5.771, 14.716], [4.743, 10.137, 15.023], [1.196, 7.846, 15.821], [5.65, 8.367, 18.925], [1.94, 7.987, 13.53], [1.835, 1.146, 12.043], [6.243, 3.301, 13.036], [8.351, 1.178, 16.081], [8.688, 7.78, 18.661]]}, "structure_after_r2SCAN": {"cell_angstrom": [10.5, 10.5, 30.0], "elements": "Si O O O O Si Si O O O Si O Si O O Si Si O Si Si O O O O O O O Si O O Si O O O O O O O Si O Si Si O O Si O Si O O O O Si O O O O Si O O O Si O O Si O O Si O O Si Si Si O O O O Hf O O Hf Hf O O O O O Hf O O O O O Hf O O O Hf O O O O O O Hf O O Hf Hf Hf O O O O O Hf O O Hf Hf Hf O O Hf O O Hf O O O O Hf Hf O O Hf O Hf O Hf Hf O Hf Hf O O O O O O O O O O Gd Ce Gd Gd Ce Ce O O Gd O Ce O O", "tags": "1111101001001000110101010100110100111100100110101001001000011110010110111121112112111211121211222122111121221212211111122222212121221122221222221111111111111111111111", "positions_angstrom": [[7.878, 2.862, 16.016], [7.861, 7.648, 13.058], [5.284, 8.802, 10.114], [8.585, 10.016, 12.775], [8.198, 4.617, 13.109], [1.683, 9.349, 6.173], [9.203, 6.833, 9.885], [3.358, 4.165, 8.769], [4.925, 0.256, 5.93], [8.854, 8.131, 10.793], [9.61, 0.079, 6.357], [5.833, 0.377, 8.397], [4.726, 6.253, 14.818], [0.012, 7.313, 9.049], [5.95, 8.423, 5.601], [5.747, 9.278, 8.667], [8.436, 1.756, 10.225], [2.684, 3.622, 12.136], [7.364, 8.308, 6.445], [7.206, 0.196, 12.354], [2.105, 6.207, 8.016], [0.062, 3.756, 12.144], [8.967, 1.576, 6.179], [6.734, 3.458, 15.014], [4.511, 8.769, 7.722], [6.046, 9.56, 12.696], [7.072, 8.589, 8.028], [4.584, 9.181, 6.128], [9.885, 1.196, 10.706], [4.374, 1.837, 12.728], [1.116, 0.447, 8.478], [3.579, 9.686, 16.874], [8.209, 4.13, 6.869], [3.106, 8.949, 5.45], [10.142, 7.585, 13.345], [1.403, 5.732, 13.198], [7.303, 0.715, 10.791], [2.476, 9.983, 14.572], [8.014, 2.541, 7.101], [8.266, 6.064, 8.77], [9.222, 8.541, 12.382], [0.682, 6.831, 7.645], [0.907, 7.991, 6.566], [0.296, 9.44, 12.085], [6.322, 7.921, 12.882], [1.533, 2.036, 8.463], [0.65, 0.278, 11.259], [8.243, 2.182, 8.673], [1.58, 5.248, 10.498], [2.145, 10.183, 7.485], [6.48, 2.259, 6.694], [3.085, 2.092, 11.77], [10.131, 0.107, 7.915], [10.202, 5.732, 6.989], [6.954, 1.504, 13.251], [7.892, 6.78, 6.276], [8.597, 5.654, 7.22], [3.987, 2.076, 7.503], [8.492, 9.428, 6.038], [9.37, 5.633, 10.954], [1.447, 4.651, 12.028], [3.874, 6.446, 9.907], [8.159, 3.174, 11.034], [5.31, 1.259, 7.134], [0.48, 10.253, 5.479], [3.499, 2.005, 10.183], [3.064, 2.584, 8.701], [1.36, 10.28, 9.9], [5.669, 6.961, 11.756], [2.675, 5.5, 9.336], [4.426, 7.616, 10.876], [9.078, 4.304, 11.792], [3.449, 0.209, 20.727], [6.764, 2.67, 20.372], [1.602, 9.329, 22.607], [1.654, 2.889, 18.484], [6.642, 0.629, 17.341], [5.094, 0.63, 18.745], [8.601, 9.329, 22.605], [3.564, 9.518, 18.99], [1.518, 7.002, 20.297], [3.352, 9.003, 24.42], [3.331, 5.518, 20.682], [-0.1, 5.458, 20.815], [10.075, 0.173, 20.752], [1.598, 1.356, 22.405], [2.03, 6.527, 16.828], [5.612, 5.946, 18.757], [4.801, 3.359, 18.787], [5.101, 4.077, 22.606], [7.089, 10.566, 20.883], [8.602, 4.081, 22.609], [5.24, 7.115, 20.363], [3.274, 6.864, 15.176], [3.351, 1.31, 24.36], [-0.15, 6.562, 24.37], [3.353, 10.442, 22.889], [-0.314, 7.958, 20.384], [6.852, 6.561, 24.365], [1.603, 4.081, 22.604], [7.136, 7.882, 20.742], [8.202, 0.346, 18.722], [5.478, 7.614, 14.252], [4.821, 1.749, 20.346], [-0.146, 3.751, 24.419], [6.352, 9.479, 16.353], [5.101, 7.856, 23.996], [-0.15, 10.444, 22.89], [6.639, 4.28, 19.157], [6.85, 3.751, 24.421], [2.056, 8.066, 18.244], [-0.149, 9.004, 24.419], [8.599, 1.357, 22.409], [3.06, 2.707, 20.532], [2.983, 4.252, 19.119], [1.417, 5.664, 18.759], [3.259, 4.875, 17.175], [8.48, 1.615, 20.392], [8.706, 6.402, 20.297], [8.601, 7.857, 23.996], [8.603, 6.608, 22.411], [3.353, 6.561, 24.368], [5.101, 2.605, 23.995], [5.099, 1.356, 22.409], [-0.149, 1.311, 24.362], [1.377, 1.535, 20.063], [6.85, 9.002, 24.42], [0.603, 5.318, 16.252], [5.099, 6.604, 22.412], [1.749, 0.178, 18.706], [8.602, 2.606, 23.995], [1.6, 7.858, 23.999], [10.068, 2.598, 19.811], [6.882, 5.365, 20.846], [-0.148, 5.196, 22.896], [5.102, 9.327, 22.603], [3.352, 5.194, 22.894], [6.852, 1.31, 24.366], [8.508, 9.258, 20.092], [6.852, 5.193, 22.894], [1.6, 6.608, 22.414], [1.602, 2.606, 23.991], [6.853, 10.444, 22.892], [3.351, 3.752, 24.419], [8.443, 5.062, 18.765], [4.714, 4.861, 13.973], [3.343, 8.175, 11.895], [9.21, 3.718, 16.036], [6.991, 3.036, 17.458], [5.112, 1.39, 16.045], [3.336, 8.046, 20.454], [8.328, 6.726, 15.949], [5.583, 5.847, 16.132], [-0.162, 4.105, 17.992], [6.764, 7.437, 17.216], [4.882, 3.617, 16.403], [1.419, 9.743, 16.618], [9.678, 5.896, 14.702], [4.49, 10.155, 14.963], [0.934, 7.856, 15.712], [5.308, 8.457, 18.822], [1.81, 7.998, 13.44], [1.767, 1.166, 12.045], [6.11, 3.393, 12.965], [8.047, 1.272, 16.02], [8.381, 7.852, 18.615]]}, "run_times": ["melt and quench of 2 cells with the learned potential PET-MAD, 64 runs (166 atoms): 2,301 to 6,951 s each on 4 vCPUs (AMD EPYC, Intel Xeon).", "r²SCAN relaxation in VASP, 128 runs (166 atoms): 1,410 to 22,341 s each on 16 vCPUs (AMD EPYC, Intel Xeon).", "HSE06 single point in VASP, 4 runs (166 atoms): 1,555 to 2,785 s each on 16 vCPUs (AMD EPYC, Intel Xeon)."]}